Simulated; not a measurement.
{"formula": "Ti2NbV2B6", "space_group": "Cmmm", "property": "electric field gradients and quadrupole couplings", "method": {"name": "r²SCAN", "program": "dft", "known_error": "In our tests on 74 crystals, 83 quadrupole couplings of various elements lay typically 10% from the measured ones, and within 25% four times in five, though small ones can be far off."}, "notes": ["The gradients are for atoms at rest. Vzz is the tensor's principal value of largest size. A coupling is the size of eQVzz/h, for the isotope's tabulated quadrupole moment Q (Stone, IAEA, INDC(NDS)-0833, 2021). A site's number counts its element's sites in the structure's order."], "caution": "Some of these results are doubtful; see the notes after them.", "values": {"sites": {"Ti": {"Vzz_1e21_V_per_m2": 1.19, "asymmetry": 0.08, "isotope": "49Ti", "quadrupole_coupling_size_MHz": 7.12, "highest_NQR_line_MHz": 1.52}, "Nb": {"Vzz_1e21_V_per_m2": 4.65, "asymmetry": 0.07, "isotope": "93Nb", "quadrupole_coupling_size_MHz": 35.9, "highest_NQR_line_MHz": 5.99}, "V": {"Vzz_1e21_V_per_m2": 2.27, "asymmetry": 0.55, "isotope": "51V", "quadrupole_coupling_size_MHz": 2.86, "highest_NQR_line_MHz": 0.593}, "B1": {"Vzz_1e21_V_per_m2": 0.13, "asymmetry": 0.82, "Vzz_axis": "along a", "isotope": "11B", "quadrupole_coupling_size_MHz": 0.132, "highest_NQR_line_MHz": 0.073}, "B2": {"Vzz_1e21_V_per_m2": 0.11, "asymmetry": 0.34, "Vzz_axis": "along b", "isotope": "11B", "quadrupole_coupling_size_MHz": 0.107, "highest_NQR_line_MHz": 0.054}, "B3": {"Vzz_1e21_V_per_m2": 0.13, "asymmetry": 0.21, "Vzz_axis": "along b (towards a neighbouring B)", "isotope": "11B", "quadrupole_coupling_size_MHz": 0.132, "highest_NQR_line_MHz": 0.067}}}, "structure": {"cell": {"a": 3.032, "b": 21.834, "c": 3.186}, "sites": [["Ti", "4i", 0, 0.3812, 0], ["Nb", "2a", 0, 0, 0], ["V", "4j", 0, 0.1971, 0.5], ["B", "4i", 0, 0.2724, 0], ["B", "4j", 0, 0.0856, 0.5], ["B", "4j", 0, 0.4577, 0.5]], "relaxed_in": "r²SCAN", "starting_structure": "a calculated one from the Open Quantum Materials Database"}, "ground_state": {"method": "r²SCAN", "program": "dft", "energy_above_hull_meV_per_atom": 50, "magnetic_order": "none"}, "notes_on_the_results": {"notes": ["By Löwdin's projections, B1's p orbital along the axis of Vzz holds 0.85 electrons, and the two across it 0.95 each on average; B2's p orbital along the axis of Vzz holds 0.95 electrons, and the two across it 0.89 each on average; B3's p orbital along the axis of Vzz holds 0.84 electrons, and the two across it 0.89 each on average. These counts move charge from anions to cations, so they compare only between sites with like neighbours, and to about 0.03 electron. In our tests an imbalance of under 0.2 electron followed the gradient poorly.", "At Ti, Nb and V, a coarser mesh of k-points may change the gradient by up to a quarter, or by 0.04 × 10²¹ V/m² where it is small.", "Where the asymmetry is near 1, Vzz's sign and axis say little."]}, "run_times": {"this_property": ["r²SCAN single point with electric field gradients (11 atoms, 2,520 k-points): 14 s on 16 vCPUs (AMD EPYC).", "r²SCAN single point with electric field gradients (11 atoms, 960 k-points): 18 s on 4 vCPUs (AMD EPYC).", "r²SCAN single point (11 atoms, 960 k-points): 25 s on 4 vCPUs (AMD EPYC).", "Together these used 6.6 vCPU-minutes."]}}